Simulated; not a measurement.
{"formula": "Rb3PrBi2Se6", "space_group": "C2/m", "property": "refractive index and optical absorption", "method": {"name": "r²SCAN+rVV10 by independent particles, moved to HSE06's gap, without excitons, local fields, phonons or spin–orbit coupling", "program": "Our DFT code (and our DFT code for the ground state's spin–orbit coupling)", "known_error": "We have no test with 4f electrons held in the core, and in our tests on 54 other crystals with direct gaps over 1.2 eV, it missed the refractive index measured below the gap by 3% on average."}, "notes": ["If p, d or f levels of Bi form a band edge, spin–orbit coupling mixes them, which can brighten a weak or forbidden transition, though not one that parity forbids. The 4f electrons of Pr are held in the core, so every transition from or to them is missing, and the real crystal can absorb light below these onsets.", "The onsets share the error of HSE06's gap. In our tests on 56 compounds of Tl, Pb or Bi, HSE06 without spin–orbit coupling missed the measured gap by 0.5 eV on average, and was usually too wide.", "Coordinates of k are in the reciprocal axes of the conventional cell.", "The remaining notes are on the crystal's structure and ground state.", "Pr is calculated as trivalent, with its 4f electrons held in the core, so their moment and levels are left out. Its PAW file is pslibrary's, regenerated with an added f projector that was set by agreement with VASP.", "Without spin–orbit coupling, the gap in r²SCAN+rVV10 of a compound of Pb, Bi or Po can be far wider than the real one, as it is in PbTe and Bi₂Te₃.", "With spin–orbit coupling a gap in r²SCAN+rVV10 is usually too narrow, so it needn't be nearer the real one than the gap without."], "values": {"refractive_index_at_long_wavelengths": 2.68, "electronic_permittivity": 7.21, "refractive_index_at_589_nm": 3.01, "refractive_index_at_589_nm_by_polarisation": {"perpendicular to the ab plane": 2.76, "along b": 3.13, "along a": 3.14}, "birefringence_at_long_wavelengths": 0.238, "birefringence_at_589_nm": 0.38, "abbe_number": null, "onset_of_direct_absorption_at_1_per_μm_eV": 2.94, "onset_above_band_gap_eV": 0.36, "onset_of_direct_absorption_at_10_per_μm_eV": 3.01, "direct_absorption_at_589_nm_per_μm": 0, "efficiency_of_an_ideal_solar_cell_0.5_μm_thick_by_direct_absorption_percent": 5.1}, "structure": {"cell": {"a": 7.482, "b": 12.961, "c": 8.308, "beta": 107.48}, "sites": [["Rb", "2a", 0, 0, 0], ["Rb", "4g", 0, 0.3334, 0], ["Pr", "2d", 0, 0.5, 0.5], ["Bi", "4h", 0, 0.1667, 0.5], ["Se", "4i", 0.2315, 0, 0.7049], ["Se", "8j", 0.2368, 0.3316, 0.7051]], "relaxed_in": "r²SCAN+rVV10", "starting_structure": "a calculated one from the Alexandria database"}, "ground_state": {"method": "r²SCAN+rVV10", "program": "Our DFT code, and our DFT code for spin–orbit coupling", "energy_above_hull_meV_per_atom": 1, "magnetic_order_without_4f_moments": "none"}, "notes_on_the_results": {"notes": ["Every transition is moved up by 0.29 eV, which makes the least direct gap 2.62 eV, as in HSE06. The band gap in HSE06 is 2.58 eV, and without phonons nothing is absorbed between the two.", "The transition across r²SCAN+rVV10's least direct gap, at the zone-boundary point k = (0, 0, 0.5), is forbidden or nearly so: its Kane energy 2|p|²/m is under 0.01 eV. The first transition at that point whose mean Kane energy is 1 eV or more lies 0.65 eV higher.", "Direct absorption that is under 1 per μm, but can still matter in a thick piece, begins at the least direct gap of 2.62 eV.", "The polarisations' onsets lie close together: their spread, from where one reaches 1 per μm to where all do, is 0.01 eV.", "Up to 10 eV, the mean ε₂, smoothed by 0.1 eV, has peaks of 16 at 3.7 eV, 7.0 at 6.5 eV and 2.6 at 9.8 eV.", "The mean index rises by 0.3449 from 656 to 486 nm, for an Abbe number of 5.8, which doesn't count, since the crystal absorbs at or near those wavelengths.", "The mean indices, the absorption, its onsets and the efficiency are from n and k averaged over the three principal polarisations, whose permittivities are the eigenvalues of the complex tensor. The electronic permittivity is the mean of those eigenvalues in the static limit, and so needn't be the mean index squared.", "Sunlight (AM1.5G) offers 5.2 mA/cm² above the band gap of 2.58 eV, of which a film 500 nm thick on a mirror, with no reflection at its front, absorbs 2.4. With only the radiative loss of a perfect absorber with that gap, a film's efficiency would be 5.1%.", "Spin–orbit coupling, which is left out, narrows the least direct gap by an estimated 0.58 eV, and may move the onsets by as much. The absorption at 589 nm could then be much stronger. A solar cell's efficiency could be far from this one. That estimate is from r²SCAN's gaps with and without the coupling, in our DFT code.", "The remaining notes are on the crystal's structure and ground state.", "The earlier builds can't add it with PAW files that hold 4f electrons in the core. The two runs' gaps are 1.71 eV with the coupling and 2.29 eV without it, and the gap that is given adds that change to the ground state's own."]}, "run_times": {"this_property": ["Our DFT code, HSE06 single point with band energies (12 atoms, 3×3×3 k-mesh, bands at 6 k-points): 3.3 min on 16 vCPUs (Intel Xeon).", "Our DFT code, r²SCAN+rVV10 single point with independent-particle optics (12 atoms, 48 k-points, 154 bands, k·p interpolation between the k-points): 2.0 min on 4 vCPUs (Intel Xeon).", "Our DFT code, r²SCAN+rVV10 single point with independent-particle optics (12 atoms, 48 k-points, 1 k-point for the optics, 29 empty bands): 59 s on 4 vCPUs (Intel Xeon).", "Together these used 65 vCPU-minutes."]}}